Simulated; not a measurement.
{"formula": "ScPt6Zn5", "space_group": "Cmmm", "property": "electric field gradients and quadrupole couplings", "method": {"name": "r²SCAN", "program": "dft", "known_error": "These runs use's own PAW data, which differ from the ground state's."}, "notes": ["The gradients are for atoms at rest. Vzz is the tensor's principal value of largest size. A coupling is the size of eQVzz/h, for the isotope's tabulated quadrupole moment Q (Stone, IAEA, INDC(NDS)-0833, 2021). A site's number counts its element's sites in the structure's order.", "Spin–orbit coupling is left out, which can move the gradients at and beside Pt. In our tests it moved some heavy elements' by next to nothing, and Bi's in Bi₂Se₃ by over half."], "caution": "Some of these results are doubtful; see the notes after them.", "structure": {"cell": {"a": 4.063, "b": 12.209, "c": 7.085}, "sites": [["Sc", "2a", 0, 0, 0], ["Pt", "4l", 0, 0.5, 0.2568], ["Pt", "8n", 0, 0.1685, 0.2564], ["Zn", "2d", 0, 0, 0.5], ["Zn", "4i", 0, 0.3293, 0], ["Zn", "4j", 0, 0.3355, 0.5]], "relaxed_in": "r²SCAN", "starting_structure": "a calculated one from the Alexandria database"}, "values": {"sites": {"Sc": {"Vzz_1e21_V_per_m2": -2.19, "asymmetry": 0.15, "isotope": "45Sc", "quadrupole_coupling_size_MHz": 11.7, "highest_NQR_line_MHz": 2.49}, "Pt1": {"Vzz_1e21_V_per_m2": 18.9, "asymmetry": 0.15, "Vzz_axis": "along c"}, "Pt2": {"Vzz_1e21_V_per_m2": 18.2, "asymmetry": 0.06, "Vzz_axis": "at 50° to its shortest bond (to Zn)"}, "Zn1": {"Vzz_1e21_V_per_m2": -2.67, "asymmetry": 0.35, "isotope": "67Zn", "quadrupole_coupling_size_MHz": 7.87, "highest_NQR_line_MHz": 2.31}, "Zn2": {"Vzz_1e21_V_per_m2": -2.21, "asymmetry": 0.13, "isotope": "67Zn", "quadrupole_coupling_size_MHz": 6.52, "highest_NQR_line_MHz": 1.95}, "Zn3": {"Vzz_1e21_V_per_m2": -1.75, "asymmetry": 0.09, "isotope": "67Zn", "quadrupole_coupling_size_MHz": 5.16, "highest_NQR_line_MHz": 1.55}}}, "ground_state": {"method": "r²SCAN", "program": "dft", "energy_above_hull_meV_per_atom": 10, "magnetic_order": "none"}, "notes_on_the_results": {"notes": ["By Löwdin's projections in the DFT code, Pt1's d orbitals hold 9.21 electrons, and dxy + dx²−y² − (dxz + dyz)/2 − dz² is −0.04, with z along the axis of Vzz; Pt2's d orbitals hold 9.25 electrons, and dxy + dx²−y² − (dxz + dyz)/2 − dz² is −0.05, with z along the axis of Vzz. These counts move charge from anions to cations, so they compare only between sites with like neighbours, and to about 0.03 electron. A positive imbalance makes Vzz more positive, but uneven p orbitals, which aren't counted, often outweigh it.", "The gradient at Pt1 and Pt2 is what is left of large parts that cancel.", "At Sc, Zn1, Zn2 and Zn3, a coarser mesh of k-points may change the gradient by up to a quarter, or by 0.04 × 10²¹ V/m² where it is small.", "We haven't compared a gradient at Pt1 and Pt2 with measurement, so the known error doesn't cover it."]}, "run_times": {"this_property": ["r²SCAN single point with electric field gradients (12 atoms, 1,120 k-points): 2.1 min on 4 vCPUs (Intel Xeon).", "r²SCAN single point with electric field gradients on a coarser k-mesh as a check (12 atoms, 480 k-points): 41 s on 4 vCPUs (Intel Xeon).", "r²SCAN single point (12 atoms, 480 k-points): 68 s on 4 vCPUs (Intel Xeon).", "Together these used 16 vCPU-minutes."]}}